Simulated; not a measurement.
{"formula": "Na3LiRu2O6", "space_group": "C2/m", "property": "altermagnetism and spin splitting", "method": {"name": "r²SCAN", "program": "dft", "known_error": "Its classing of a given order agreed with a second analysis for all 137 antiferromagnets in our tests, so it is as sure as the calculated order and structure."}, "notes": ["The remaining notes are on the crystal's structure and ground state.", "r²SCAN can choose the wrong magnetic order, or give one to a crystal that really has none."], "caution": "The crystal's structure or ground state is in some doubt; see the notes after the results.", "values": {"is_altermagnet": false, "largest_spin_moment_within_a_sphere_μB": 1.12}, "structure": {"cell": {"a": 5.339, "b": 9.101, "c": 5.534, "beta": 108.8}, "sites": [["Na", "2a", 0, 0, 0], ["Na", "4g", 0, 0.3403, 0], ["Li", "2d", 0, 0.5, 0.5], ["Ru", "4h", 0, 0.1683, 0.5], ["O", "4i", 0.215, 0, 0.7034], ["O", "8j", 0.2416, 0.3223, 0.7045]], "relaxed_in": "r²SCAN", "starting_structure": "a calculated one from the Open Quantum Materials Database"}, "ground_state": {"method": "r²SCAN", "program": "dft", "energy_above_hull_meV_per_atom": 0, "magnetic_order": "antiferromagnetic"}, "notes_on_the_results": {"notes": ["In the calculated order, spins are opposed in 1/3 of the Ru–Ru pairs at 3.06 Å. The real crystal's pattern can be another.", "It isn't an altermagnet, since a translation takes one spin's atoms to the other's, which makes the two spins' bands the same at every k-point. None of the orders that were searched is one.", "The remaining notes are on the crystal's structure and ground state.", "In its magnetic order, a distortion strains the crystal by up to 1.4% and shifts atoms by up to 0.04 Å, which is averaged out in the structure that is given.", "Without a U, the gap in r²SCAN of a compound with moments on an open d shell can be several times too narrow.", "The ground state leaves out spin–orbit coupling, which is strong on Ru, and can change or remove the moments, and with them the order and any gap."]}}